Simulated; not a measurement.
{"formula": "BiCrF6", "space_group": "R-3", "property": "band gap", "method": {"name": "HSE06, without phonons or spin–orbit coupling, but for the values that name the coupling", "program": "dft", "known_error": "In our tests on 44 magnetic insulators of 3d metals, HSE06 missed the measured gap, mostly an edge of absorption, by 0.7 eV on average, and was usually too wide."}, "notes": ["The least direct gap is taken within one spin.", "HSE06's band edges were sought on its k-mesh, at points where the ground state's bands lie at or near their edges, and where its own levels pointed to a narrower gap. So a place that symmetry doesn't fix is usually taken from those bands, and is only rough.", "Excitations within a partly filled d shell can absorb light far below this gap.", "That is with the moments along c, and is only an estimate, since a magnet's band edges may be other states in the two methods.", "Coordinates of k are in the reciprocal axes of the conventional cell.", "The remaining notes are on the crystal's structure and ground state.", "r²SCAN+U can choose the wrong magnetic order, or give one to a crystal that really has none."], "caution": "The crystal's structure or ground state is in some doubt; see the notes after the results.", "structure": {"cell": {"a": 5.264, "c": 14.64}, "sites": [["Bi", "3a", 0, 0, 0], ["Cr", "3b", 0, 0, 0.5], ["F", "18f", 0.0037, 0.2966, 0.5764]], "relaxed_in": "r²SCAN+U (U = 1 eV on Cr)", "starting_structure": "a calculated one from the Alexandria database"}, "values": {"band_gap_eV": 4.89, "gap_type": "indirect", "valence_top_at": "zone-boundary point k = (0, 0.5, 1)", "conduction_bottom_at": "zone-boundary point k = (0.5, 0, 0.5)", "least_direct_gap_eV": 5.26, "least_direct_gap_at": "near k = (0.37, 0.01, 0.95)", "band_gap_with_spin_orbit_eV": 4.54, "sizes_of_the_largest_moments_within_atomic_spheres_μB": {"Cr": 2.44}}, "ground_state": {"method": "r²SCAN+U", "program": "dft", "energy_above_hull_meV_per_atom": 43, "band_gap_eV": 3.4, "band_gap_with_spin_orbit_eV": 3.05, "magnetic_order": "ferromagnetic", "kind_of_order_is_decided_in_this_method": false}, "notes_on_the_results": {"notes": ["Both edges belong to the majority spin.", "The gap with spin–orbit coupling is HSE06's, less the 0.35 eV that the coupling takes from the gap in r²SCAN+U on this structure.", "The remaining notes are on the crystal's structure and ground state.", "The magnetic order is undecided, since the lowest states are too close to rank with confidence.", "The gap depends on the order: in r²SCAN+U and on the same k-points, another state, with opposed spins and no net moment, has a gap that is 0.11 eV wider."]}, "run_times": {"this_property": ["HSE06 single point with band energies (8 atoms, 50 k-points, bands at 3 k-points, spin-polarised): 22 s on 16 vCPUs (AMD EPYC)."]}}